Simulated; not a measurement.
{"formula": "Ca5MgS6", "space_group": "C2/m", "property": "spin–orbit splittings at the band edges", "method": {"name": "r²SCAN with spin–orbit coupling", "program": "dft", "known_error": "In our tests on 11 semiconductors with no atom heavier than tellurium, r²SCAN's split-off energies were typically 5% under the measured ones (in Carrier and Wei, arXiv:cond-mat/0403409), while its gaps are usually too narrow, and its spin splittings have had only one test against measurement (Sakano et al., arXiv:1205.3005)."}, "notes": ["The bands, and so the gap, were made self-consistent with spin–orbit coupling, with no atom moved.", "The crystal has an inversion, which with time reversal keeps every level twofold, so no band's spins are split.", "Coordinates of k are in the reciprocal axes of the conventional cell.", "The remaining notes are on the crystal's structure and ground state.", "The gap in r²SCAN is typically 20 to 30% too narrow, by our tests."], "values": {"r²SCAN_gap_without_the_coupling_eV": 2.93, "r²SCAN_gap_with_the_coupling_eV": 2.9, "valence_top_at": "Γ", "conduction_bottom_at": "zone-boundary point k = (0.5, 0.5, −0.5)", "valence_split_off_energy_eV": 0.09, "valence_spin_splitting_meV": 0, "valence_spin_splitting_coefficient_α_eV_Å": 0, "conduction_spin_splitting_meV": 0, "conduction_spin_splitting_coefficient_α_eV_Å": 0}, "structure": {"cell": {"a": 6.885, "b": 11.929, "c": 6.882, "beta": 109.48}, "sites": [["Ca", "2a", 0, 0, 0], ["Ca", "4g", 0, 0.3327, 0], ["Ca", "4h", 0, 0.1664, 0.5], ["Mg", "2d", 0, 0.5, 0.5], ["S", "4i", 0.2592, 0, 0.7421], ["S", "8j", 0.2426, 0.3387, 0.7439]], "relaxed_in": "r²SCAN", "starting_structure": "a calculated one from the Alexandria database"}, "ground_state": {"method": "r²SCAN", "program": "dft", "energy_above_hull_meV_per_atom": 24, "magnetic_order": "none"}, "notes_on_the_results": {"notes": ["Without the coupling, the valence edge at Γ has three levels within 7.6 meV. With it, the second pair of levels there lies 4.6 meV lower than the first, and the third 93 meV lower. That fits one threefold level which the crystal field has split, with a split-off energy of 90 meV, though the levels' orbitals weren't examined.", "Without the coupling, the conduction edge isn't a threefold level that lies clear of the other bands, so it gets no split-off energy."]}, "run_times": {"this_property": ["r²SCAN+SOC single point with band energies (12 atoms, 36 k-points, with a search for the band edges over many further k-points): 16 s on 16 vCPUs (AMD EPYC)."]}}